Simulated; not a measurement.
{"formula": "CaVP2O7", "space_group": "P-1", "property": "Bader charges", "method": {"name": "r²SCAN+U (U = 1 eV on V), with Bader's analysis of the density", "program": "our DFT code", "known_error": "In our tests on over 100 crystals, our DFT code's and VASP's mean charges of an element differed by 0.01 e in the median, and by about 0.3 e at most, in perchlorates, where our DFT code's match a calculation with all the electrons."}, "notes": ["Sites are numbered by element in the order of the structure's list, and are given only where an element's atoms differ by 0.05 e or more.", "A Bader charge is not an oxidation state: in a salt it's usually smaller, and in an alloy it also counts how the atoms share the space.", "Our own script averages the atoms' charges, and gives any maximum of the density on a bond between two like atoms of a non-metal or metalloid to those atoms.", "The remaining notes are on the crystal's structure and ground state.", "In our tests on oxides, the gap in r²SCAN with a U missed measured ones by 0.5 eV on average, and was about as often too wide as too narrow.", "r²SCAN+U can choose the wrong magnetic order, or give one to a crystal that really has none."], "caution": "The crystal's structure or ground state is in some doubt; see the notes after the results.", "structure": {"cell": {"a": 6.606, "b": 6.59, "c": 6.493, "alpha": 82.97, "beta": 87.29, "gamma": 66.02}, "sites": [["Ca", "2i", 0.1896, 0.2636, 0.3715], ["V", "2i", 0.2224, 0.8988, 0.8509], ["P", "2i", 0.2585, 0.7646, 0.3572], ["P", "2i", 0.3215, 0.3631, 0.8725], ["O", "2i", 0.1388, 0.9457, 0.178], ["O", "2i", 0.1403, 0.6182, 0.4351], ["O", "2i", 0.1468, 0.6003, 0.8733], ["O", "2i", 0.2571, 0.2079, 0.7636], ["O", "2i", 0.3051, 0.8839, 0.5248], ["O", "2i", 0.4239, 0.2578, 0.086], ["O", "2i", 0.4844, 0.6002, 0.2684]], "relaxed_in": "r²SCAN+U (U = 1 eV on V)", "starting_structure": "a calculated one from the Materials Project"}, "values": {"mean_charges_e": {"Ca": 1.68, "V": 1.59, "P": 3.88, "O": -1.58}, "charges_of_unlike_sites_e": {"O1": -1.57, "O2": -1.57, "O3": -1.56, "O4": -1.56, "O5": -1.57, "O6": -1.57, "O7": -1.63}, "mean_basin_volumes_Å3": {"Ca": 12.2, "V": 10.6, "P": 2.8, "O": 14.3}}, "ground_state": {"method": "r²SCAN+U", "program": "our DFT code", "energy_above_hull_meV_per_atom": 0, "magnetic_order": "antiferromagnetic"}, "notes_on_the_results": {"notes": ["The remaining notes are on the crystal's structure and ground state.", "The crystal's relaxation moved far from the starting structure."]}, "run_times": {"this_property": ["Our DFT code, r²SCAN+U single point with Bader charges (44 atoms, 90 k-points, spin-polarised): 1.8 min on 16 vCPUs (AMD EPYC)."]}}